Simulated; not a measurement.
{"formula": "TlCuHg2F8", "space_group": "P-1", "property": "orbital make-up of the electronic states", "method": {"name": "r²SCAN+U (U = 3 eV on Cu), with Löwdin's projections of the states", "program": "our DFT code", "known_error": "In our tests on eleven compounds of Cr to Ni, VASP's U, which acts on other orbitals than our DFT code's, gave the d states 1 to 9 points more of the valence edge, in one made the lowest empty state another band's, and moved the d states' centre up by up to 0.4 eV and the anion's p down by up to 0.6 in the five where those were compared, while another choice of orbitals often changes a share by 10 to 60% of itself."}, "notes": ["Our DFT code projects the states on free atoms' orbitals, made orthogonal by Löwdin's method, and our own script averages over energy, so counts and shares are approximate.", "A shell's centre is the mean energy of the middle 80% of its filled states, over all its element's atoms, and its marks are the means around their 10% and 90% points. Its count includes its share of the bonds, so a formally empty shell has one too.", "What a shell has below the lowest energy that is counted, as in the 2s bands of N, O and F, is left out, so its count can be short.", "Energies are from the Fermi level, and states are counted down to −12 eV, or −17 for Tl 6s and Hg 5d. A shell may have gaps between its marks, so its centre is a mean and needn't be a level. Weight in a distant band can pull a mark far out, and the centre too.", "The U lowers the filled states of the shell that it acts on and raises the empty ones, so these figures depend on its size.", "Densities of states are of both spins, and are converged to about 5%, except beside narrow peaks and in dips. Those at the Fermi level are averaged over about 0.1 eV, so beside a steep edge they take in its tail.", "The rest of the states lies in shells that aren't named, such as most elements' outer s, or in no orbital, as between the atoms. Most metals' empty p shells aren't projected on, so their neighbours' counts and shares take in part of that weight.", "These states are calculated without spin–orbit coupling, which would split Hg 5d and Tl 6p.", "The remaining notes are on the crystal's structure and ground state.", "r²SCAN+U can choose the wrong magnetic order, or give one to a crystal that really has none."], "caution": "The crystal's structure or ground state is in some doubt; see the notes after the results.", "values": {"filled_shells": {"Tl 6s": {"electrons_per_atom": 1.2, "centre_eV": -4.38, "lower_mark_eV": -7.7, "upper_mark_eV": -0.2}, "Tl 6p": {"electrons_per_atom": 0.5, "centre_eV": -5.26, "lower_mark_eV": -7.0, "upper_mark_eV": -3.2}, "Cu 3d": {"electrons_per_atom": 9.1, "centre_eV": -4.84, "lower_mark_eV": -7.2, "upper_mark_eV": -3.1}, "Hg 5d": {"electrons_per_atom": 9.9, "centre_eV": -5.87, "lower_mark_eV": -7.2, "upper_mark_eV": -3.4}, "F 2p": {"electrons_per_atom": 5.7, "centre_eV": -4.79, "lower_mark_eV": -7.0, "upper_mark_eV": -3.1}}, "states_at_the_fermi_level_per_eV_per_atom": 0.051, "mean_states_per_eV_per_atom_in_ranges_from_the_fermi_level": {"−1.5 to 0 eV": 0.055, "−0.3 to 0 eV": 0.1, "0 to 0.3 eV": 0.084, "0 to 1.5 eV": 0.13}, "shares_at_the_fermi_level_percent": {"Tl 6s": 53, "F 2p": 35, "Tl 6p": 2, "Cu 3d": 1, "Hg 5d": 1, "the rest": 9}, "states_at_the_fermi_level_per_eV_per_atom_of_its_element": {"Tl 6s": 0.33, "Tl 6p": 0.015, "Cu 3d": 0.006, "Hg 5d": 0.002, "F 2p": 0.027}}, "structure": {"cell": {"a": 3.913, "b": 5.464, "c": 7.974, "alpha": 84.76, "beta": 89.04, "gamma": 85.13}, "sites": [["Tl", "1a", 0, 0, 0], ["Cu", "1b", 0, 0, 0.5], ["Hg", "2i", 0.4907, 0.4719, 0.2631], ["F", "2i", 0.0389, 0.3129, 0.7678], ["F", "2i", 0.0526, 0.1742, 0.2857], ["F", "2i", 0.4012, 0.7717, 0.4773], ["F", "2i", 0.5037, 0.7541, 0.9757]], "relaxed_in": "r²SCAN+U (U = 3 eV on Cu)", "starting_structure": "a calculated one from the Alexandria database"}, "ground_state": {"method": "r²SCAN+U", "program": "our DFT code", "energy_above_hull_meV_per_atom": 62, "magnetic_order": "antiferromagnetic", "kind_of_order_is_decided_in_this_method": false}, "notes_on_the_results": {"notes": ["Within 1.5 eV of the Fermi level the density of states, per eV and atom and averaged over about 0.1 eV, is highest (0.35) at +0.95 eV. It stays above half of that from +0.88 to +1.08 eV. Within 1.5 eV of the Fermi level it is lowest (0.004) at the lower end of that range.", "The remaining notes are on the crystal's structure and ground state.", "The magnetic order is undecided, since the lowest states are too close to rank with confidence.", "The electrons with a U may settle in several states, and this is the lowest that a search found in this cell.", "The crystal comes out as a metal with its U, which suits insulators: a U favours moments, and an order of charges or orbitals that would open a gap can be missed."]}, "run_times": {"this_property": ["Our DFT code, r²SCAN+U single point with density of states (24 atoms, 180 k-points, 990-point k-mesh for the density of states, spin-polarised): 4.8 min on 16 vCPUs (Intel Xeon)."]}}